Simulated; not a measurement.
{"formula": "Tl2Fe(CO3)2", "space_group": "C2/m", "property": "magnetic ground state among collinear orders", "method": {"name": "r²SCAN+U+rVV10 (U = 2.5 eV on Fe)", "program": "dft", "known_error": "On oxides and halides with a U in our tests, it told rightly whether a magnet has a net moment or is an antiferromagnet in 158 of 184, missed measured ordered moments by 0.3 μB on average, and gave an order to 10 of 11 that really have none. Its competing phases and elements may have used any of our builds. Put on one zero, their energies agreed within 0.13 meV per atom in nine of ten, but about one magnetic run in fifty ended in another state."}, "notes": ["The moments are spins alone, and a site's is that within a sphere whose radius is about 0.4 of its atom's shortest bond.", "The values with spin–orbit coupling rest on a further run, with no atom moved and the spins started along c. All the others leave it out.", "In our tests on oxides, the gap in r²SCAN with a U missed measured ones by 0.5 eV on average, and was about as often too wide as too narrow.", "With spin–orbit coupling a gap in r²SCAN+U+rVV10 is usually too narrow, so it needn't be nearer the real one than the gap without.", "The nearest spins form triangles, whose three spins can't all be opposed. So a non-collinear order, which this search leaves out, may be lower.", "With a U, an order of the d orbitals can distort a crystal far more than it really does."], "caution": "Some of these results are doubtful; see the notes after them.", "values": {"magnetic_order": "antiferromagnetic", "kind_of_order_is_decided_in_this_method": true, "net_moment_μB_per_formula_unit": 0.0, "site_moments_μB": {"Fe": [3.49, -3.49]}, "with_spin_orbit": {"sizes_of_spin_moments_μB": {"Fe": 3.49}}, "without_it_on_the_same_k_points": {"sizes_of_spin_moments_μB": {"Fe": 3.49}}, "list_of_orders": [{"order": "the ground state's order (spins opposed in 2/3 of the Fe–Fe pairs at 5.20 Å, all at 6.98 Å and half at 7.02 Å)", "energy_meV_per_magnetic_atom": -9.3}, {"order": "spins opposed in 2/3 of the Fe–Fe pairs at 5.20 Å, none at 6.98 Å and half at 7.02 Å", "energy_meV_per_magnetic_atom": -9.3}, {"order": "spins opposed in 2/3 of the Fe–Fe pairs at 5.20 Å, none at 6.98 Å and all at 7.02 Å", "energy_meV_per_magnetic_atom": -8.2}, {"order": "spins opposed in 2/3 of the Fe–Fe pairs at 5.20 Å, all at 6.98 Å and none at 7.02 Å", "energy_meV_per_magnetic_atom": -8.2}, {"order": "parallel spins", "energy_meV_per_magnetic_atom": 0}]}, "structure": {"cell": {"a": 9.009, "b": 5.204, "c": 7.052, "beta": 116.11}, "sites": [["Tl", "4i", 0.2122, 0, 0.6344], ["Fe", "2a", 0, 0, 0], ["C", "4i", 0.3937, 0, 0.1895], ["O", "4i", 0.2531, 0, 0.1973], ["O", "8j", 0.034, 0.2855, 0.8057]], "relaxed_in": "r²SCAN+U+rVV10 (U = 2.5 eV on Fe)", "starting_structure": "a calculated one from the Alexandria database"}, "ground_state": {"method": "r²SCAN+U+rVV10", "program": "dft", "energy_above_hull_meV_per_atom": 20}, "notes_on_the_results": {"notes": ["By their coarse meshes of k-points, the list's energies can be several meV off.", "The crystal's relaxation began in space group R-3m with 11 atoms in the primitive cell, and didn't keep that symmetry.", "Spins are opposed in 2/3 of the Fe–Fe pairs at 5.20 Å and in all at 6.99 Å. The spins form alternating (100) layers, 4.0 Å apart.", "This is the lowest state found from 11 collinear starts. The list's distances and energies, per Fe, are from rougher runs with fewer k-points, on the structure relaxed from parallel spins. With the two compared states relaxed and with the full k-points, this state lies 9.9 meV per Fe below parallel spins. The list leaves out further states, from 0.0 up.", "The electrons with a U may settle in several states, and this is the lowest that a search found in this cell. The orbitals with a U have less symmetry than the starting structure, and the atoms were free to follow."]}}